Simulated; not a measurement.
{"series": "A molecule breaks one of a surface atom's bonds (the etchant: HCl; the proton's relay: none; the surface: Si(100)-(2×1), with one H on each dimer atom; the site: 1; the bond: to *SiH (a dimer bond); the atom's bonds to the solid: 3)", "what_changes": "the atom's end groups", "about": "These values are gathered from the members' own records, and the series may have further members that aren't given here. A pair of members is compared in the methods that have both. The methods disagree on it if two put it in opposite orders, each by more than any stated margin, and it's otherwise too close to tell if one is within that margin. Signs are counted likewise. A percentage is null where the mean size is within the margin. Agreement between methods doesn't show that they're right.", "quantities": [{"quantity": "the barrier from the lowest earlier minimum on the surface to the saddle, in eV", "methods_and_checks": [{"for": ["(CH₃)", "(NH₂)", "(OCH₃)"], "about": "Plane-wave PAW DFT on slabs in VASP 6.6.1, with no zero-point terms. A learned potential proposed the structures, r²SCAN+rVV10 converged them, and any other method is a single point on those. Where 17 saddles from the same search were set against experiments, mostly for small molecules on silicon and metals, r²SCAN+rVV10's energy from the gas was off by 0.38 eV on average (70% of their mean size), and too low in 16. Against seven measured activation energies of eliminations from silanes, halodisilanes and germanes in the gas, r²SCAN+rVV10 with zero-point terms was off by 0.18 eV on average (8%), and missed our mark on the changes between like reactions (0.28 eV off, or about 100% of their mean size). On those molecules ωB97M-V (7%) and CCSD(T) (5%) met our marks. The highest step of one atom's removal didn't predict the measured activation energies of eight whole etches of Si and SiO₂, and missed our mark. Three of those, all by halogens or their atoms, had a stage for which no path to a stable product was found, and the other five were off by 0.8 eV on average (about 80%). These checks, and any counts of repeated searches, are from calculations in our DFT code, another code. The quickest 26 of 28 steps that were searched afresh in both codes had the same sort of outcome, though in one a search found only a part of the path. Their r²SCAN+rVV10 barriers and other energies differed by a mean 0.018 eV (under 2%), and by at most 0.05 eV but for two reaction energies (0.13 and 0.28 eV), whose searches probably found different products. The other 2 weren't compared. RPBE has no dispersion term, so can put a state that dispersion binds, as it does a large adsorbed molecule, far too high. The methods' agreement is therefore also counted without it. A value “on a cluster” is a hybrid's on the slab, corrected to the named method on a cluster that is cut from it, and so isn't independent of that hybrid's."}, {"for": ["Br"], "about": "Plane-wave PAW DFT on slabs in VASP 6.6.1, with no zero-point terms. A learned potential proposed the structures, r²SCAN+rVV10 converged them, and any other method is a single point on those. Where 17 saddles from the same search were set against experiments, mostly for small molecules on silicon and metals, r²SCAN+rVV10's energy from the gas was off by 0.38 eV on average (70% of their mean size), and too low in 16. Against seven measured activation energies of eliminations from silanes, halodisilanes and germanes in the gas, r²SCAN+rVV10 with zero-point terms was off by 0.18 eV on average (8%), and missed our mark on the changes between like reactions (0.28 eV off, or about 100% of their mean size). On those molecules ωB97M-V (7%) and CCSD(T) (5%) met our marks. The highest step of one atom's removal didn't predict the measured activation energies of eight whole etches of Si and SiO₂, and missed our mark. Three of those, all by halogens or their atoms, had a stage for which no path to a stable product was found, and the other five were off by 0.8 eV on average (about 80%). These checks, and any counts of repeated searches, are from calculations in our DFT code, another code. The quickest 26 of 28 steps that were searched afresh in both codes had the same sort of outcome, though in one a search found only a part of the path. Their r²SCAN+rVV10 barriers and other energies differed by a mean 0.018 eV (under 2%), and by at most 0.05 eV but for two reaction energies (0.13 and 0.28 eV), whose searches probably found different products. The other 2 weren't compared. RPBE has no dispersion term, so can put a state that dispersion binds, as it does a large adsorbed molecule, far too high. The methods' agreement is therefore also counted without it."}], "members": [{"note": "Its own record lists a doubt.", "r²SCAN+rVV10": 1.21, "HSE06-D3(BJ)": 1.35, "rev-vdW-DF2": 1.12, "RPBE": 1.5, "ωB97M-V on a cluster": 1.42}, {"note": "Its own record lists a doubt. In its adsorbed complex a proton is shared or has passed to a base.", "r²SCAN+rVV10": 1.39, "HSE06-D3(BJ)": 1.54, "rev-vdW-DF2": 1.32, "RPBE": 1.27, "ωB97M-V on a cluster": 1.58}, {"note": "Its own record lists a doubt.", "r²SCAN+rVV10": 1.31, "HSE06-D3(BJ)": 1.44, "rev-vdW-DF2": 1.21, "RPBE": 1.43, "ωB97M-V on a cluster": 1.52}, {"note": "No path was found."}]}, {"quantity": "the largest rise on the whole way from the reactants to the products, any desorption included, in eV", "methods_and_checks": [{"for": ["(CH₃)", "(NH₂)", "(OCH₃)"], "about": "Plane-wave PAW DFT on slabs in VASP 6.6.1, with no zero-point terms. A learned potential proposed the structures, r²SCAN+rVV10 converged them, and any other method is a single point on those. Where 17 saddles from the same search were set against experiments, mostly for small molecules on silicon and metals, r²SCAN+rVV10's energy from the gas was off by 0.38 eV on average (70% of their mean size), and too low in 16. Against seven measured activation energies of eliminations from silanes, halodisilanes and germanes in the gas, r²SCAN+rVV10 with zero-point terms was off by 0.18 eV on average (8%), and missed our mark on the changes between like reactions (0.28 eV off, or about 100% of their mean size). On those molecules ωB97M-V (7%) and CCSD(T) (5%) met our marks. The highest step of one atom's removal didn't predict the measured activation energies of eight whole etches of Si and SiO₂, and missed our mark. Three of those, all by halogens or their atoms, had a stage for which no path to a stable product was found, and the other five were off by 0.8 eV on average (about 80%). These checks, and any counts of repeated searches, are from calculations in our DFT code, another code. The quickest 26 of 28 steps that were searched afresh in both codes had the same sort of outcome, though in one a search found only a part of the path. Their r²SCAN+rVV10 barriers and other energies differed by a mean 0.018 eV (under 2%), and by at most 0.05 eV but for two reaction energies (0.13 and 0.28 eV), whose searches probably found different products. The other 2 weren't compared. RPBE has no dispersion term, so can put a state that dispersion binds, as it does a large adsorbed molecule, far too high. The methods' agreement is therefore also counted without it. A value “on a cluster” is a hybrid's on the slab, corrected to the named method on a cluster that is cut from it, and so isn't independent of that hybrid's."}, {"for": ["Br"], "about": "Plane-wave PAW DFT on slabs in VASP 6.6.1, with no zero-point terms. A learned potential proposed the structures, r²SCAN+rVV10 converged them, and any other method is a single point on those. Where 17 saddles from the same search were set against experiments, mostly for small molecules on silicon and metals, r²SCAN+rVV10's energy from the gas was off by 0.38 eV on average (70% of their mean size), and too low in 16. Against seven measured activation energies of eliminations from silanes, halodisilanes and germanes in the gas, r²SCAN+rVV10 with zero-point terms was off by 0.18 eV on average (8%), and missed our mark on the changes between like reactions (0.28 eV off, or about 100% of their mean size). On those molecules ωB97M-V (7%) and CCSD(T) (5%) met our marks. The highest step of one atom's removal didn't predict the measured activation energies of eight whole etches of Si and SiO₂, and missed our mark. Three of those, all by halogens or their atoms, had a stage for which no path to a stable product was found, and the other five were off by 0.8 eV on average (about 80%). These checks, and any counts of repeated searches, are from calculations in our DFT code, another code. The quickest 26 of 28 steps that were searched afresh in both codes had the same sort of outcome, though in one a search found only a part of the path. Their r²SCAN+rVV10 barriers and other energies differed by a mean 0.018 eV (under 2%), and by at most 0.05 eV but for two reaction energies (0.13 and 0.28 eV), whose searches probably found different products. The other 2 weren't compared. RPBE has no dispersion term, so can put a state that dispersion binds, as it does a large adsorbed molecule, far too high. The methods' agreement is therefore also counted without it."}], "members": [{"note": "Its own record lists a doubt.", "r²SCAN+rVV10": 1.21, "HSE06-D3(BJ)": 1.35, "rev-vdW-DF2": 1.12, "RPBE": 1.56, "ωB97M-V on a cluster": 1.42}, {"note": "Its own record lists a doubt. In its adsorbed complex a proton is shared or has passed to a base.", "r²SCAN+rVV10": 1.39, "HSE06-D3(BJ)": 1.54, "rev-vdW-DF2": 1.32, "RPBE": 1.27, "ωB97M-V on a cluster": 1.58}, {"note": "Its own record lists a doubt.", "r²SCAN+rVV10": 1.31, "HSE06-D3(BJ)": 1.44, "rev-vdW-DF2": 1.21, "RPBE": 1.43, "ωB97M-V on a cluster": 1.52}, {"note": "No path was found."}]}, {"quantity": "the saddle's energy from the gas, in eV", "methods_and_checks": [{"for": ["(CH₃)", "(NH₂)", "(OCH₃)"], "about": "Plane-wave PAW DFT on slabs in VASP 6.6.1, with no zero-point terms. A learned potential proposed the structures, r²SCAN+rVV10 converged them, and any other method is a single point on those. Where 17 saddles from the same search were set against experiments, mostly for small molecules on silicon and metals, r²SCAN+rVV10's energy from the gas was off by 0.38 eV on average (70% of their mean size), and too low in 16. Against seven measured activation energies of eliminations from silanes, halodisilanes and germanes in the gas, r²SCAN+rVV10 with zero-point terms was off by 0.18 eV on average (8%), and missed our mark on the changes between like reactions (0.28 eV off, or about 100% of their mean size). On those molecules ωB97M-V (7%) and CCSD(T) (5%) met our marks. The highest step of one atom's removal didn't predict the measured activation energies of eight whole etches of Si and SiO₂, and missed our mark. Three of those, all by halogens or their atoms, had a stage for which no path to a stable product was found, and the other five were off by 0.8 eV on average (about 80%). These checks, and any counts of repeated searches, are from calculations in our DFT code, another code. The quickest 26 of 28 steps that were searched afresh in both codes had the same sort of outcome, though in one a search found only a part of the path. Their r²SCAN+rVV10 barriers and other energies differed by a mean 0.018 eV (under 2%), and by at most 0.05 eV but for two reaction energies (0.13 and 0.28 eV), whose searches probably found different products. The other 2 weren't compared. RPBE has no dispersion term, so can put a state that dispersion binds, as it does a large adsorbed molecule, far too high. The methods' agreement is therefore also counted without it. A value “on a cluster” is a hybrid's on the slab, corrected to the named method on a cluster that is cut from it, and so isn't independent of that hybrid's."}, {"for": ["Br"], "about": "Plane-wave PAW DFT on slabs in VASP 6.6.1, with no zero-point terms. A learned potential proposed the structures, r²SCAN+rVV10 converged them, and any other method is a single point on those. Where 17 saddles from the same search were set against experiments, mostly for small molecules on silicon and metals, r²SCAN+rVV10's energy from the gas was off by 0.38 eV on average (70% of their mean size), and too low in 16. Against seven measured activation energies of eliminations from silanes, halodisilanes and germanes in the gas, r²SCAN+rVV10 with zero-point terms was off by 0.18 eV on average (8%), and missed our mark on the changes between like reactions (0.28 eV off, or about 100% of their mean size). On those molecules ωB97M-V (7%) and CCSD(T) (5%) met our marks. The highest step of one atom's removal didn't predict the measured activation energies of eight whole etches of Si and SiO₂, and missed our mark. Three of those, all by halogens or their atoms, had a stage for which no path to a stable product was found, and the other five were off by 0.8 eV on average (about 80%). These checks, and any counts of repeated searches, are from calculations in our DFT code, another code. The quickest 26 of 28 steps that were searched afresh in both codes had the same sort of outcome, though in one a search found only a part of the path. Their r²SCAN+rVV10 barriers and other energies differed by a mean 0.018 eV (under 2%), and by at most 0.05 eV but for two reaction energies (0.13 and 0.28 eV), whose searches probably found different products. The other 2 weren't compared. RPBE has no dispersion term, so can put a state that dispersion binds, as it does a large adsorbed molecule, far too high. The methods' agreement is therefore also counted without it."}], "members": [{"note": "Its own record lists a doubt.", "r²SCAN+rVV10": 1.05, "HSE06-D3(BJ)": 1.17, "rev-vdW-DF2": 0.96, "RPBE": 1.56, "ωB97M-V on a cluster": 1.28}, {"note": "Its own record lists a doubt. In its adsorbed complex a proton is shared or has passed to a base.", "r²SCAN+rVV10": 0.74, "HSE06-D3(BJ)": 0.86, "rev-vdW-DF2": 0.66, "RPBE": 1.24, "ωB97M-V on a cluster": 1.01}, {"note": "Its own record lists a doubt.", "r²SCAN+rVV10": 0.94, "HSE06-D3(BJ)": 1.06, "rev-vdW-DF2": 0.84, "RPBE": 1.38, "ωB97M-V on a cluster": 1.2}, {"note": "No path was found."}]}, {"quantity": "the adsorption energy, in eV", "methods_and_checks": ["Plane-wave PAW DFT on slabs in VASP 6.6.1, with no zero-point terms. A learned potential proposed the structures, r²SCAN+rVV10 converged them, and any other method is a single point on those. Where 17 saddles from the same search were set against experiments, mostly for small molecules on silicon and metals, r²SCAN+rVV10's energy from the gas was off by 0.38 eV on average (70% of their mean size), and too low in 16. Against seven measured activation energies of eliminations from silanes, halodisilanes and germanes in the gas, r²SCAN+rVV10 with zero-point terms was off by 0.18 eV on average (8%), and missed our mark on the changes between like reactions (0.28 eV off, or about 100% of their mean size). On those molecules ωB97M-V (7%) and CCSD(T) (5%) met our marks. The highest step of one atom's removal didn't predict the measured activation energies of eight whole etches of Si and SiO₂, and missed our mark. Three of those, all by halogens or their atoms, had a stage for which no path to a stable product was found, and the other five were off by 0.8 eV on average (about 80%). These checks, and any counts of repeated searches, are from calculations in our DFT code, another code. The quickest 26 of 28 steps that were searched afresh in both codes had the same sort of outcome, though in one a search found only a part of the path. Their r²SCAN+rVV10 barriers and other energies differed by a mean 0.018 eV (under 2%), and by at most 0.05 eV but for two reaction energies (0.13 and 0.28 eV), whose searches probably found different products. The other 2 weren't compared. RPBE has no dispersion term, so can put a state that dispersion binds, as it does a large adsorbed molecule, far too high. The methods' agreement is therefore also counted without it. A value “on a cluster” is a hybrid's on the slab, corrected to the named method on a cluster that is cut from it, and so isn't independent of that hybrid's."], "members": [{"note": "Its own record lists a doubt.", "r²SCAN+rVV10": -0.16, "HSE06-D3(BJ)": -0.18, "rev-vdW-DF2": -0.16, "RPBE": 0.06, "ωB97M-V on a cluster": -0.14}, {"note": "Its own record lists a doubt. In its adsorbed complex a proton is shared or has passed to a base.", "r²SCAN+rVV10": -0.65, "HSE06-D3(BJ)": -0.68, "rev-vdW-DF2": -0.66, "RPBE": -0.04, "ωB97M-V on a cluster": -0.57}, {"note": "Its own record lists a doubt.", "r²SCAN+rVV10": -0.37, "HSE06-D3(BJ)": -0.38, "rev-vdW-DF2": -0.37, "RPBE": -0.05, "ωB97M-V on a cluster": -0.32}]}, {"quantity": "the reaction energy, in eV", "methods_and_checks": [{"for": ["(CH₃)", "(NH₂)", "(OCH₃)"], "about": "Plane-wave PAW DFT on slabs in VASP 6.6.1, with no zero-point terms. A learned potential proposed the structures, r²SCAN+rVV10 converged them, and any other method is a single point on those. Where 17 saddles from the same search were set against experiments, mostly for small molecules on silicon and metals, r²SCAN+rVV10's energy from the gas was off by 0.38 eV on average (70% of their mean size), and too low in 16. Against seven measured activation energies of eliminations from silanes, halodisilanes and germanes in the gas, r²SCAN+rVV10 with zero-point terms was off by 0.18 eV on average (8%), and missed our mark on the changes between like reactions (0.28 eV off, or about 100% of their mean size). On those molecules ωB97M-V (7%) and CCSD(T) (5%) met our marks. The highest step of one atom's removal didn't predict the measured activation energies of eight whole etches of Si and SiO₂, and missed our mark. Three of those, all by halogens or their atoms, had a stage for which no path to a stable product was found, and the other five were off by 0.8 eV on average (about 80%). These checks, and any counts of repeated searches, are from calculations in our DFT code, another code. The quickest 26 of 28 steps that were searched afresh in both codes had the same sort of outcome, though in one a search found only a part of the path. Their r²SCAN+rVV10 barriers and other energies differed by a mean 0.018 eV (under 2%), and by at most 0.05 eV but for two reaction energies (0.13 and 0.28 eV), whose searches probably found different products. The other 2 weren't compared. RPBE has no dispersion term, so can put a state that dispersion binds, as it does a large adsorbed molecule, far too high. The methods' agreement is therefore also counted without it. A value “on a cluster” is a hybrid's on the slab, corrected to the named method on a cluster that is cut from it, and so isn't independent of that hybrid's."}, {"for": ["Br"], "about": "Plane-wave PAW DFT on slabs in VASP 6.6.1, with no zero-point terms. A learned potential proposed the structures, r²SCAN+rVV10 converged them, and any other method is a single point on those. Where 17 saddles from the same search were set against experiments, mostly for small molecules on silicon and metals, r²SCAN+rVV10's energy from the gas was off by 0.38 eV on average (70% of their mean size), and too low in 16. Against seven measured activation energies of eliminations from silanes, halodisilanes and germanes in the gas, r²SCAN+rVV10 with zero-point terms was off by 0.18 eV on average (8%), and missed our mark on the changes between like reactions (0.28 eV off, or about 100% of their mean size). On those molecules ωB97M-V (7%) and CCSD(T) (5%) met our marks. The highest step of one atom's removal didn't predict the measured activation energies of eight whole etches of Si and SiO₂, and missed our mark. Three of those, all by halogens or their atoms, had a stage for which no path to a stable product was found, and the other five were off by 0.8 eV on average (about 80%). These checks, and any counts of repeated searches, are from calculations in our DFT code, another code. The quickest 26 of 28 steps that were searched afresh in both codes had the same sort of outcome, though in one a search found only a part of the path. Their r²SCAN+rVV10 barriers and other energies differed by a mean 0.018 eV (under 2%), and by at most 0.05 eV but for two reaction energies (0.13 and 0.28 eV), whose searches probably found different products. The other 2 weren't compared. RPBE has no dispersion term, so can put a state that dispersion binds, as it does a large adsorbed molecule, far too high. The methods' agreement is therefore also counted without it."}], "members": [{"note": "Its own record lists a doubt.", "r²SCAN+rVV10": -0.69, "HSE06-D3(BJ)": -0.68, "rev-vdW-DF2": -0.63, "RPBE": 0.08, "ωB97M-V on a cluster": -0.81}, {"note": "Its own record lists a doubt. In its adsorbed complex a proton is shared or has passed to a base.", "r²SCAN+rVV10": -1.03, "HSE06-D3(BJ)": -1.01, "rev-vdW-DF2": -0.95, "RPBE": -0.24, "ωB97M-V on a cluster": -1.15}, {"note": "Its own record lists a doubt.", "r²SCAN+rVV10": -1.02, "HSE06-D3(BJ)": -0.99, "rev-vdW-DF2": -0.94, "RPBE": -0.25, "ωB97M-V on a cluster": -1.12}, {"note": "Its own record lists a doubt.", "r²SCAN+rVV10": -0.63, "HSE06-D3(BJ)": -0.65, "rev-vdW-DF2": -0.59, "RPBE": 0.18}]}]}